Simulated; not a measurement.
{"formula": "Ti4O7", "space_group": "P1", "property": "the gap and the moments in a hybrid functional", "method": {"name": "a hybrid functional, starting from the crystal as relaxed in r²SCAN+U (U = 1.4 eV on Ti)", "program": "dft", "settings": {"hybrid": "r2SCANh"}, "run_in": "r²SCANh", "as_run": ["The DFT code calculated the crystal as relaxed in r²SCAN+U, with no atom moved and in its magnetic order, in r²SCANh, which has 10% exact exchange at every range, with the rest of exchange and correlation from r²SCAN."], "in_general": "Bands and any moments are made self-consistent in the hybrid from the ground state's magnetic order, with atoms held and without spin–orbit coupling. The less a crystal screens, the more exact exchange it needs. In our tests against 125 nonmagnetic solids' measured gaps, HSE06 was mostly nearer where PBE0 gave under 5 eV, which averaged 0.5 too wide. PBE0 was nearer above. Beyond 6.5 eV both fell short. The DFT code gives the levels and the moments, and our own scripts find the band edges among them."}, "notes": ["The DFT code calculated the crystal as relaxed in r²SCAN+U, with no atom moved and in its magnetic order, in r²SCANh, which has 10% exact exchange at every range, with the rest of exchange and correlation from r²SCAN."], "values": {"band_gap_by_r²SCANh_in_eV": 0.93}, "structure": {"cell": {"a": 5.651, "b": 6.948, "c": 7.138, "alpha": 63.92, "beta": 71.25, "gamma": 75.47}, "sites": [["Ti", "1a", 0, 0, 0], ["Ti", "1a", 0.0019, 0.9982, 0.5052], ["Ti", "1a", 0.4323, 0.7323, 0.3201], ["Ti", "1a", 0.4498, 0.7482, 0.8139], ["Ti", "1a", 0.5157, 0.2787, 0.6556], ["Ti", "1a", 0.5365, 0.2651, 0.1543], ["Ti", "1a", 0.8978, 0.4734, 0.6713], ["Ti", "1a", 0.9143, 0.467, 0.1715], ["O", "1a", 0.0903, 0.701, 0.4903], ["O", "1a", 0.1259, 0.8873, 0.7602], ["O", "1a", 0.176, 0.2583, 0.7915], ["O", "1a", 0.2561, 0.4642, 0.0498], ["O", "1a", 0.3323, 0.8284, 0.0657], ["O", "1a", 0.3738, 0.0242, 0.3201], ["O", "1a", 0.5115, 0.4273, 0.3369], ["O", "1a", 0.5412, 0.5962, 0.6147], ["O", "1a", 0.6303, 0.9782, 0.6531], ["O", "1a", 0.6876, 0.2038, 0.8976], ["O", "1a", 0.7431, 0.5399, 0.9384], ["O", "1a", 0.802, 0.7434, 0.1792], ["O", "1a", 0.8828, 0.1532, 0.2176], ["O", "1a", 0.9146, 0.3208, 0.4752]], "relaxed_in": "r²SCAN+U (U = 1.4 eV on Ti)", "starting_structure": "a measured one from the Crystallography Open Database"}, "notes_on_the_results": {"notes": ["Band gap (r²SCANh): 0.93 eV, indirect. The least direct gap is 0.95 eV. That is in the zone of the magnetic cell, which is twice as large as the crystal's primitive cell and folds its bands. r²SCAN+U's own gap is 0.64 eV, and its least direct gap is 0.66 eV.", "Moments in r²SCANh: Ti7 0.48 (0.51 before), Ti5 0.53 (0.56 before), Ti1 0.59 (0.61 before), Ti2 0.58 (0.60 before) μB, with a net moment of 0.00 μB per formula unit."]}, "run_times": {"this_calculation": ["r²SCANh single point, 2 runs (44 atoms, 18 k-points, spin-polarised): 17 to 20 min each on 16 vCPUs.", "r²SCANh single point with band energies, 2 runs (44 atoms, 18 k-points, bands at 8 k-points, spin-polarised): 9.7 to 13 min each on 32 vCPUs (AMD EPYC).", "PBEsol+U single point, 2 runs (44 atoms, 8 k-points, spin-polarised): 49 to 86 s each on 4 vCPUs (AMD EPYC).", "PBEsol+U search for the lowest filling of the orbitals (44 atoms, 8 k-points, spin-polarised, light settings): 2.2 min on 16 vCPUs (Intel Xeon).", "Together these used 22 vCPU-hours."]}}